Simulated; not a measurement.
{"formula": "CaMoO4", "space_group": "I4_1/a", "property": "the elastic constants, and the bulk, shear and Young's moduli", "method": {"name": "small strains, starting from the crystal as relaxed in RPBE", "program": "our DFT code", "run_in": "RPBE", "as_run": ["Our DFT code strained the relaxed crystal, in RPBE."], "in_general": "The cell is strained slightly along each independent direction, its atoms are relaxed, and the elastic constants are read from the stresses, in the ground state's own method and magnetic order. The moduli are Hill's means for a dense polycrystal at 0 K. They say how a perfect crystal gives at first, and nothing of when it yields or breaks. Our DFT code, VASP or ABINIT gives the forces and stresses, and our own scripts fit the constants to them. Outside our DFT code they also relax the atoms, and they correct VASP's stress for its cutoff."}, "notes": ["Our DFT code strained the relaxed crystal, in RPBE."], "values": {"bulk_modulus_in_GPa": 61, "shear_modulus_in_GPa": 28, "Young's_modulus_in_GPa": 72}, "structure": {"origin_choice": 2, "cell": {"a": 5.363, "c": 11.853}, "sites": [["Ca", "4a", 0, 0.25, 0.125], ["Mo", "4b", 0, 0.25, 0.625], ["O", "16f", 0.1403, 0.0068, 0.7069]], "relaxed_in": "RPBE", "starting_structure": "a measured one from the Crystallography Open Database"}, "notes_on_the_results": {"notes": ["Elastic constants in GPa (atoms relaxed under strains of about 1%, x along a and y in the plane of a and b): C₁₁ = 110, C₁₂ = 38.5, C₁₃ = 40.9, C₃₃ = 89.2, C₄₄ = 24.4, C₆₆ = 28.6, C₁₆ = −4.7.", "A polycrystal, by Hill's mean: bulk modulus 60.9 GPa, shear modulus 27.7 GPa, Young's modulus 72.2 GPa, Poisson's ratio 0.30."]}, "run_times": {"this_calculation": ["Our DFT code, RPBE relaxation in a fixed cell for the elastic constants, 4 runs (12 atoms, 128 k-points, 6 steps): 10 to 30 s each on 16 vCPUs (Intel Xeon), summing to 62 s.", "Our DFT code, RPBE relaxation in a fixed cell for the elastic constants (12 atoms, 128 k-points, 2 steps): 7 s on 4 vCPUs (Intel Xeon).", "Together these used 17 vCPU-minutes."]}}